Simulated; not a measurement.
{"film": "amorphous In–Ga–Zn oxide (In:Ga:Zn = 1:3:6)", "defect": "one added O", "series": "Added O atoms in amorphous In–Ga–Zn oxide (In:Ga:Zn = 1:3:6), from site to site", "method": "Plane-wave PAW DFT in our DFT code, at the one k-point (¼, ¼, ¼) and at the film's own fixed lattice. r²SCAN found the structures, with the middle of a smooth cutoff at 330 eV in the searches and then at 540 eV. HSE06, DD-PBE0 and HISS are single points at those structures, at 510 eV. DD-PBE0 has 1/ε∞ = 0.288 of exact exchange, by the film's calculated ε∞, and HISS is a double range-separated hybrid. An even number of electrons was relaxed without spin, and then tested for a lower magnetic state in r²SCAN, but in the hybrids only at a peroxide's saddles with a narrow gap. \"HSE06, relaxed\" is no single point, but has each structure converged again in HSE06. At each charge DFT relaxed starting structures about the site. Where a first round of those gave a form of the wanted sort, with an even number of electrons, a learned potential proposed more. The lowest form of that sort was taken, which needn't be the lowest in the cell. Where hops were searched, it then settled, step by step, into any lower minimum that it reaches with its charge kept, either over less than 0.2 eV or, if that minimum is no hop away, by a way no higher than its lowest hop. The film wasn't annealed about it. At −2 the added O is an oxide ion like the rest, and is taken to be the one that is left over when all O are matched to the perfect film's sites by the least movement. At 0 two O are bonded, as a peroxide. The first starts lay within about 3.5 Å of the chosen O, and were followed wherever they relaxed to. The charge −1, which has one hole within 4.2 Å of the added O, was searched from their forms. A single hole counts as trapped if two atoms have at least 0.45 of its spin in r²SCAN, by Hirshfeld's moments. r²SCAN tends to spread a hole, and to distort the film too little about it. It may find none where a hybrid would, and the hybrids' single points may bind one too weakly. That, or a missed form, would make the correlation energy U too low. So a hole was also relaxed in HSE06 directly, with the metals pushed back from one O near the defect, and the spin set there. It began from r²SCAN's lowest minimum, or from the form with no hole, and r²SCAN's starts may include its result. In \"HSE06, relaxed\", levels and comparisons between sites take the lower of the two forms, unless that hole went over 4.2 Å away. Where it's over 0.1 eV the lower, those comparisons leave out the other methods' values that involve this charge, as a film's means always do. They leave out those values in every method where HSE06's hole didn't stay at the defect, and r²SCAN's lies over 0.2 eV above one that spread or went elsewhere. A formation energy has the Fermi level at the same method's conduction edge, counts O from ½O₂ at rest, and has Kumagai and Oba's correction for a charge's images. A level (q/q′) is the Fermi level at which those charges' lowest forms tie. Unless they say otherwise, levels are counted from the same method's conduction edge in the perfect cell, with its atoms at rest, so a positive one is in the band. The valence edge is that cell's highest filled level, and a level under it means that the holes would rather be in the band. Two charges' forms may lie at different places, and what is calculated from both then includes the energy of that move. The edges are from a 2×2×2 mesh through Γ. Electrons that spread over more than a quarter of the atoms are the band's, and give no value. Atoms' charges and spins, lengths and harmonic wavenumbers are r²SCAN's, the last with all but the defect's own atoms held. A free energy adds the ideal gases, those atoms' modes and an O₂'s spin states, less the chosen O's three modes for each O of the film that those atoms include or replace, and no other change in the film's vibrations or edges. To see whether the glass itself had relaxed, each of r²SCAN's forms was undone and relaxed, which can miss a gain. A form one hop away wasn't, and may include one. It's the end of a hop that was recorded, and others may end lower. In, Ga and Zn count as bonded to O, F or N within 2.65, 2.35 and 2.5 Å, and to Cl within 0.35 more. Two anions are bonded within 2.1 Å, or 2.3 with Cl. A metal's count of O leaves out an added O₂. Its bond to O is broken or made if it passes that length by 0.15 Å on both sides. Coordinates are in Å from the middle of the defect's anions, or from the O that has most of a lone hole, as are a form's distances to the chosen site and to other forms. The film's change leaves out any atom that is added or taken out, with its bonds.", "film's_making": "The film is modelled by 8 cubic, periodic and stoichiometric cells of 154 atoms, with no surface and no hydrogen of their own. A learned potential cooled each from a melt, at 10 K/ps from 1,900 to 700 K, at no pressure. r²SCAN relaxed the cells to zero pressure, though a cube keeps a shear stress of about 1 GPa, and aged them: it put a vacancy (neutral, and +2) or a proton at each O, or a hydride beside each metal atom, relaxed, undid that and relaxed again, and kept any form that was over 0.04 eV lower with no O–O or metal–metal bond. A wider search can still find lower ones. A sputtered or ALD film isn't made so, and its structure may differ.", "known_errors": "At 30 sites of ten such defects in three compositions, r²SCAN's search was repeated with up to twice the starts and other random shakes. Of their 55 forms, 51 kept their energy within 0.05 eV. The other four differed by 0.3 to 0.5 eV (20 to 35% of r²SCAN's mean gap), two each way, so a search can miss a lower form. In cells four times as large, relaxed again in r²SCAN at the lower cutoff and with no new search, 55 formation energies moved by 0.13 eV, and 39 levels by 0.12 (root mean squares; both about 9% of that gap). Those of charged added O, of two holes and of two trapped electrons moved by up to 0.5. At the same structures, 16 r²SCAN levels differed in VASP by 0.04 eV, and 47 formation energies by 0.08 (root mean squares; 3 and 6% of that gap). From each method's conduction edge, 27 two-electron levels of added O, and of N, F or Cl in an O's place, lay on average 0.60 eV higher in r²SCAN than in the RPA with G₀W₀'s edge, and 0.42 higher in HSE06 (20 and 14% of G₀W₀'s gap). DD-PBE0's and HISS's differed from the RPA's by 2 and 4% of it (root mean squares).", "lab_check": "No energy or level of this defect in an amorphous film was compared with a measurement, so those and their trends with composition are unchecked. We found no sound measured energy of a peroxide of In, Ga or Zn. In crystals, the enthalpies of making Li₂O₂, SrO₂ and BaO₂ from their metals' oxides and O₂ were compared with measured ones, at 298 K and with r²SCAN's harmonic modes. HSE06's were too high by 0.29 eV for each added O (a root mean square; 49% of their size), which misses our bar of 0.2 eV, DD-PBE0's by 49%, HISS's by 41% and r²SCAN's by 27%. HSE06's changes between metals were off by 17% of the measured changes, within our bar of 50%. HSE06's gap of amorphous InGaZnO₄ is 21% under measured ones, and DD-PBE0's and HISS's are 8 to 9% over.", "cell": {"atoms": "In7 Ga21 Zn42 O84", "side_Å": 12.48, "film's_density_g/cm³": 5.44}, "site": "cell 8, site 132, an O that was chosen at random, apart from its cell's others", "cell's_gap_eV": {"r²SCAN": 1.4, "HSE06": 2.58, "DD-PBE0": 3.66, "HISS": 3.5, "HSE06, relaxed": 2.62}, "calculated_static_permittivity_in_the_correction": 11.7, "charges": [{"charge": "0", "starting_structures": "54", "it_is": "a peroxide ion", "bonds": ["O–O at 1.515 Å"], "its_anions": [{"atom": "O", "its_metals_(and_how_many_O_each_has)": "Ga at 1.92 Å (4 O), Zn at 2.13 Å (4 O), Zn at 2.19 Å (5 O)", "Bader_charge_e": -0.77}, {"atom": "O", "its_metals_(and_how_many_O_each_has)": "Zn at 2.08 Å (5 O), Ga at 2.08 Å (5 O)", "Bader_charge_e": -0.69}], "from_the_chosen_site_Å": 4.22, "film's_change": {"furthest_move": "Zn by 1.12 Å", "move_over_0.5_Å": "2 Zn and 3 O", "bonds_broken": "3 Zn–O", "bonds_made": "1 Ga–O and 5 Zn–O"}, "atoms_within_3.5_Å_xyz": "O -0.52 -0.01 0.55; O 0.52 0.01 -0.55; Ga 0.38 1.46 1.40; Zn 0.06 -1.86 1.42; Ga 2.41 -0.50 0.16; Zn -0.30 0.32 -2.44; Zn -2.49 0.45 -0.30; O 2.02 0.67 1.69; O 1.77 -2.17 0.65; O -1.71 -1.08 -2.06; O 0.65 2.83 0.27; O -1.84 1.67 -1.62; Ga -1.55 -2.63 -1.09; O 2.87 -0.14 -1.63; O -1.47 -2.89 0.76", "its_own_atoms'_wavenumbers_cm⁻¹": [790, 512, 463, 347, 260, 233], "formation_energy_eV": {"r²SCAN": 0.8, "HSE06": 1.02, "DD-PBE0": 1.01, "HISS": 1.01, "HSE06, relaxed": 1.0}, "to_add_for_a_free_energy_eV": {"against": "0.2 bar of O₂"}}, {"charge": "−1", "starting_structures": "9, of which 8 spread the hole over many atoms", "its_anions": [{"atom": "O", "its_metals_(and_how_many_O_each_has)": "Ga at 1.96 Å (5 O), Zn at 2.00 Å (5 O), Ga at 2.13 Å (5 O)", "Bader_charge_e": -1.0, "spin": 0.54}], "atoms_with_at_least_0.1_of_the_hole's_spin": [{"atom": "O", "its_metals_(and_how_many_O_each_has)": "Ga at 1.96 Å (5 O), Zn at 2.00 Å (5 O), Ga at 2.13 Å (5 O)", "Bader_charge_e": -1.0, "spin": 0.54, "is_the_defect's_own_atom": true}, {"atom": "O", "its_metals_(and_how_many_O_each_has)": "Ga at 1.85 Å (5 O), Zn at 1.96 Å (4 O), Zn at 2.00 Å (4 O)", "Bader_charge_e": -1.16, "spin": 0.27, "from_the_first_Å": 2.32, "is_the_defect's_own_atom": false}, {"atom": "O", "its_metals_(and_how_many_O_each_has)": "Ga at 1.93 Å (5 O), Zn at 1.98 Å (4 O), Zn at 2.02 Å (5 O), Zn at 2.07 Å (4 O)", "Bader_charge_e": -1.24, "spin": 0.11, "from_the_first_Å": 2.51, "is_the_defect's_own_atom": false}], "from_the_chosen_site_Å": 5.21, "film's_change": {"furthest_move": "O by 1.20 Å", "move_over_0.5_Å": "3 O and 1 Zn", "bonds_broken": "3 Zn–O", "bonds_made": "1 Ga–O and 4 Zn–O"}, "atoms_within_3.5_Å_xyz": "O 0.00 0.00 0.00; Ga 1.65 -0.76 0.73; Zn -0.99 0.02 -1.74; Ga -0.43 1.05 1.80; O -1.67 -0.31 1.58; O 2.21 -0.44 -1.09; O 1.26 0.40 2.32; O -0.16 2.63 0.95; O 0.92 -2.39 1.23; Zn -0.78 -2.00 2.02; Zn 1.66 1.13 -2.17; O -0.14 1.83 -2.36; O -2.60 1.38 -0.99; O -2.43 -1.37 -1.45; Zn -3.21 0.18 0.40; O 0.06 -0.93 -3.16; Zn 1.70 2.86 0.15; In -1.24 3.04 -0.96", "formation_energy_eV": {"r²SCAN": -0.01, "HSE06": 0.19, "DD-PBE0": -0.27, "HISS": -0.18, "HSE06, relaxed": 0.16}, "of_which_the_images'_correction_in_r²SCAN_eV": 0.12, "the_hole_as_it_relaxed_in_HSE06_directly,_with_that_method's_lengths_and_spins": {"its_anions": [{"atom": "O", "its_metals_(and_how_many_O_each_has)": "Ga at 2.00 Å (5 O), Zn at 2.02 Å (4 O), Zn at 2.06 Å (5 O), Zn at 2.09 Å (5 O)", "spin": 0.32}], "atoms_with_at_least_0.1_of_the_hole's_spin": [{"atom": "O", "its_metals_(and_how_many_O_each_has)": "Ga at 1.87 Å (5 O), Zn at 2.04 Å (4 O), Zn at 2.26 Å (5 O)", "spin": 0.54, "is_the_defect's_own_atom": false}, {"atom": "O", "its_metals_(and_how_many_O_each_has)": "Ga at 2.00 Å (5 O), Zn at 2.02 Å (4 O), Zn at 2.06 Å (5 O), Zn at 2.09 Å (5 O)", "spin": 0.32, "from_the_first_Å": 2.3, "is_the_defect's_own_atom": true}], "from_the_chosen_site_Å": 7.45, "from_the_other_charges'_forms_Å": {"0": 3.5, "−2": 2.5}, "film's_change": {"furthest_move": "O by 1.26 Å", "move_over_0.5_Å": "6 O and 3 Zn", "bonds_broken": "5 Zn–O", "bonds_made": "2 Ga–O and 5 Zn–O"}, "formation_energy_eV": {"HSE06, relaxed": 0.19}}}, {"charge": "−2", "starting_structures": "48", "it_is": "an oxide ion", "its_anions": [{"atom": "O", "its_metals_(and_how_many_O_each_has)": "Ga at 1.84 Å (4 O), Zn at 1.98 Å (4 O), Ga at 2.00 Å (5 O), Zn at 2.48 Å (5 O)", "Bader_charge_e": -1.32}], "from_the_chosen_site_Å": 5.79, "film's_change": {"furthest_move": "O by 1.41 Å", "move_over_0.5_Å": "6 O and 3 Zn", "bonds_broken": "6 Zn–O", "bonds_made": "3 Ga–O and 5 Zn–O"}, "atoms_within_3.5_Å_xyz": "O 0.00 0.00 0.00; Ga 1.01 -1.49 0.39; Zn 1.02 1.70 -0.06; Ga -1.13 0.15 1.64; Zn 0.89 0.11 -2.31; O 0.47 -0.48 2.50; O -1.54 1.86 1.11; O 1.59 -1.60 -1.44; O -0.90 0.94 -2.53; O -2.31 -1.21 1.29; O 2.33 1.24 -1.52; Zn -1.90 -0.76 -2.28; In -2.00 2.11 -1.02; O 0.12 -3.05 0.80; O -0.01 3.06 -0.90; O 2.36 1.72 1.42; O 2.77 -1.50 1.03", "its_own_atoms'_wavenumbers_cm⁻¹": [611, 461, 356], "formation_energy_eV": {"r²SCAN": -1.43, "HSE06": -1.61, "DD-PBE0": -2.53, "HISS": -2.32, "HSE06, relaxed": -1.66}, "of_which_the_images'_correction_in_r²SCAN_eV": 0.39, "to_add_for_a_free_energy_eV": {"against": "0.2 bar of O₂"}}], "between_the_charges'_forms_in_r²SCAN_Å": {"0 and −1": 1.0, "0 and −2": 1.9, "−1 and −2": 1.1}, "levels_from_the_conduction_edge_eV": {"(0/−2)": {"r²SCAN": -1.11, "HSE06": -1.32, "DD-PBE0": -1.77, "HISS": -1.66, "HSE06, relaxed": -1.33}, "(0/−1)": {"r²SCAN": -0.81, "HSE06": -0.83, "DD-PBE0": -1.27, "HISS": -1.18, "HSE06, relaxed": -0.85}, "(−1/−2)": {"r²SCAN": -1.42, "HSE06": -1.81, "DD-PBE0": -2.26, "HISS": -2.14, "HSE06, relaxed": -1.82}}, "those_levels_over_the_valence_edge_eV": {"(0/−2)": {"r²SCAN": 0.28, "HSE06": 1.26, "DD-PBE0": 1.89, "HISS": 1.83, "HSE06, relaxed": 1.28}, "(0/−1)": {"r²SCAN": 0.58, "HSE06": 1.75, "DD-PBE0": 2.38, "HISS": 2.31, "HSE06, relaxed": 1.77}, "(−1/−2)": {"r²SCAN": -0.02, "HSE06": 0.77, "DD-PBE0": 1.39, "HISS": 1.35, "HSE06, relaxed": 0.8}}, "correlation_energy_U,_the_second_electron's_level_less_the_first's_eV": {"r²SCAN": -0.61, "HSE06": -0.98, "DD-PBE0": -0.99, "HISS": -0.96, "HSE06, relaxed": -0.97}, "stablest_of_these_charges_at_the_conduction_edge,_before_any_hop": {"r²SCAN": "−2", "HSE06": "−2", "DD-PBE0": "−2", "HISS": "−2", "HSE06, relaxed": "−2"}, "those_methods_agree_on_it": true, "notes": ["At charge −2, the film doesn't go back once the defect is undone, but in r²SCAN stays 0.06 eV over where it began.", "At charge −1, r²SCAN's search also reached a form that is 0.22 eV lower, but isn't counted, as it spreads its hole over many atoms.", "In r²SCAN the level (−1/−2) is under the valence edge, so that charge's holes would rather be in the band."], "note_on_the_runs": "A run of rough relaxations has up to four, with the time of all and the steps of the longest.", "run_times": ["rough r²SCAN relaxations of a search, in our DFT code, 42 runs (154 to 155 atoms): 89 to 1,585 s each on 4 vCPUs (AMD EPYC, Intel Xeon).", "relaxations with a learned potential, and not DFT, 2 runs (155 atoms): 6 s each on one shared H100.", "r²SCAN relaxation and single point, in our DFT code, 6 runs (154 to 155 atoms): 122 to 300 s each on 8 vCPUs (AMD EPYC, Intel Xeon).", "single points in HSE06, DD-PBE0, HISS, with the search for lower states, in our DFT code, 3 runs (155 atoms): 42 to 127 s each on one H100.", "HSE06 relaxation and single point, in our DFT code, 4 runs (155 atoms): 20 to 56 s each on one H100.", "r²SCAN force constants by finite differences, in our DFT code, 3 runs (154 to 155 atoms): 143 to 1,067 s each on 8 vCPUs (AMD EPYC, Intel Xeon).", "the molecule O₂ in each method, in our DFT code (2 atoms): 270 s on 8 vCPUs (AMD EPYC).", "rough r²SCAN relaxations of a search, in our DFT code (154 atoms): 61 s on 8 vCPUs (AMD EPYC).", "r²SCAN relaxation and single point, in our DFT code (154 atoms): 11 s on one H200.", "single points in HSE06, DD-PBE0, HISS, with the search for lower states, in our DFT code (154 atoms): 34 s on one H200.", "HSE06 relaxation and single point, in our DFT code (154 atoms): 21 s on one H200.", "single points in r²SCAN, HSE06, DD-PBE0, HISS, with the search for lower states, in our DFT code (154 atoms): 93 s on one H200.", "single points in HSE06, with the search for lower states, in our DFT code (154 atoms): 31 s on one H200."]}